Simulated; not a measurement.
{"formula": "CuPtTe4", "space_group": "P2/m", "property": "electric field gradients and quadrupole couplings", "method": {"name": "r²SCAN+rVV10", "program": "dft", "known_error": "These runs use's own PAW data, which differ from the ground state's."}, "notes": ["The gradients are for atoms at rest. Vzz is the tensor's principal value of largest size. A coupling is the size of eQVzz/h, for the isotope's tabulated quadrupole moment Q (Stone, IAEA, INDC(NDS)-0833, 2021). A site's number counts its element's sites in the structure's order.", "Spin–orbit coupling is left out, which can move the gradients at and beside Pt and Te. In our tests it moved some heavy elements' by next to nothing, and Bi's in Bi₂Se₃ by over half.", "We haven't compared a gradient at Pt with measurement, so the known error doesn't cover it."], "caution": "Some of these results are doubtful; see the notes after them.", "values": {"sites": {"Cu": {"Vzz_1e21_V_per_m2": 0.92, "asymmetry": 0.54, "isotope": "63Cu", "quadrupole_coupling_size_MHz": 4.9, "highest_NQR_line_MHz": 2.56}, "Pt": {"Vzz_1e21_V_per_m2": 6.0, "asymmetry": 0.07, "Vzz_axis": "at 71° to its shortest bond (to Te)"}, "Te1": {"Vzz_1e21_V_per_m2": 15.0, "asymmetry": 0.75}, "Te2": {"Vzz_1e21_V_per_m2": -10.3, "asymmetry": 0.52}}}, "structure": {"cell": {"a": 5.216, "b": 3.997, "c": 6.984, "beta": 89.9}, "sites": [["Cu", "1a", 0, 0, 0], ["Pt", "1f", 0, 0.5, 0.5], ["Te", "2m", 0.2816, 0, 0.6528], ["Te", "2n", 0.2491, 0.5, 0.1643]], "relaxed_in": "r²SCAN+rVV10", "starting_structure": "a calculated one, made by putting other elements into a structure from the Materials Project or the Crystallography Open Database and relaxing it with the learned potential PET-OMat"}, "ground_state": {"method": "r²SCAN+rVV10", "program": "dft", "energy_above_hull_meV_per_atom": 20, "magnetic_order": "none"}, "notes_on_the_results": {"notes": ["By Löwdin's projections in the DFT code, Pt's d orbitals hold 8.93 electrons, and dxy + dx²−y² − (dxz + dyz)/2 − dz² is −0.02, with z along the axis of Vzz. These counts move charge from anions to cations, so they compare only between sites with like neighbours, and to about 0.03 electron. A positive imbalance makes Vzz more positive, but uneven p orbitals, which aren't counted, often outweigh it.", "The gradient at Pt is what is left of large parts that cancel.", "At Cu, Te1 and Te2, a coarser mesh of k-points may change the gradient by up to a quarter, or by 0.04 × 10²¹ V/m² where it is small."]}, "run_times": {"this_property": ["r²SCAN+rVV10 single point with electric field gradients (6 atoms, 2,640 k-points): 54 s on 16 vCPUs (Intel Xeon).", "r²SCAN+rVV10 single point with electric field gradients on a coarser k-mesh as a check (6 atoms, 1,300 k-points): 89 s on 4 vCPUs (Intel Xeon).", "r²SCAN+rVV10 single point (6 atoms, 630 k-points): 13 s on 16 vCPUs (AMD EPYC).", "Together these used 24 vCPU-minutes."]}}